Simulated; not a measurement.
{"formula": "CsMnICl2", "space_group": "R-3m", "property": "relaxed structure and formation energy", "method": {"name": "r²SCAN+U+rVV10 (U = 1.7 eV on Mn)", "program": "dft", "known_error": "On oxides and halides with a U in our tests, it missed measured formation enthalpies by 0.03 eV per atom and volumes by 2% on average. Its competing phases and elements may have used any of our builds. Put on one zero, their energies agreed within 0.13 meV per atom in nine of ten, but about one magnetic run in fifty ended in another state."}, "notes": ["A learned potential took the relaxation's first steps, and DFT finished it. No distortion of lower symmetry was looked for, except any that an order of spins or orbitals brings, so the crystal may be unstable against one.", "The values with spin–orbit coupling rest on a further run, with no atom moved and the spins started along c. All the others leave it out.", "The hull is built from a list of measured and predicted phases of these elements, in the same method. Most of those were relaxed by a learned potential and then loosely by DFT, which in a few left the potential's cell as it was.", "The energies of the metals with a U, and of O₂, F₂ and Cl₂, each have a shift that is fitted to measured formation enthalpies.", "A label such as Cs1 counts that element's sites, in the structure's order.", "The formation energy is relative to bcc Cs, Mn's fitted energy, solid I₂ and Cl₂'s fitted energy.", "Our list of phases has no other structure of this formula, so none was compared.", "Its gap is called direct or indirect in the zone of the magnetic cell, which is twice as large as the crystal's primitive cell and folds its bands.", "In our tests on five chlorides and bromides, the gap in r²SCAN with a U was up to 1.5 eV too narrow.", "With spin–orbit coupling a gap in r²SCAN+U+rVV10 is usually too narrow, so it needn't be nearer the real one than the gap without.", "r²SCAN+U+rVV10 can choose the wrong magnetic order, or give one to a crystal that really has none."], "caution": "Some of these results are doubtful; see the notes after them.", "structure": {"cell": {"a": 7.773, "c": 28.723}, "sites": [["Cs", "3a", 0, 0, 0], ["Cs", "6c", 0, 0, 0.2146], ["Mn", "3b", 0, 0, 0.5], ["Mn", "6c", 0, 0, 0.3939], ["I", "9e", 0.5, 0, 0], ["Cl", "18h", 0.1508, 0.8492, 0.5533]], "relaxed_in": "r²SCAN+U+rVV10 (U = 1.7 eV on Mn)", "before_relaxation": {"source": "a calculated one, made by putting other elements into a structure from the Materials Project or the Crystallography Open Database and relaxing it with the learned potential PET-OMat", "space_group": "R-3m", "cell": {"a": 7.946, "c": 29.354}, "sites": [["Cs", "3a", 0, 0, 0], ["Cs", "6c", 0, 0, 0.2158], ["Mn", "3b", 0, 0, 0.5], ["Mn", "6c", 0, 0, 0.3931], ["I", "9e", 0.5, 0, 0], ["Cl", "18h", 0.1457, 0.8543, 0.5537]]}}, "values": {"formation_energy_eV_per_atom": -1.688, "energy_above_hull_meV_per_atom": 53, "band_gap_eV": 3.48, "gap_is_direct": true, "least_direct_gap_eV": 3.48, "density_g_per_cm3": 3.84, "volume_Å3_per_atom": 33.39, "magnetic_order": "antiferromagnetic", "kind_of_order_is_decided_in_this_method": true, "net_moment_μB_per_formula_unit": 0.0, "formation_energy_with_spin_orbit_eV_per_atom": -1.682, "band_gap_with_spin_orbit_eV": 3.19, "dimensions_of_bonding": 3, "is_polar": false, "nearest_neighbours_Å": {"Mn–Cl": 2.53, "Mn–I": 2.84, "Cs–Cl": 3.81, "Cs–I": 3.89}, "neighbours": {"Cs1": "6 I at 3.89 Å and 6 Cl at 4.08 Å [CsI₆Cl₆ cuboctahedron]", "Cs2": "9 Cl (3 at 3.81 and 6 at 3.90 Å) and 3 I at 4.08 Å [CsCl₉I₃ anticuboctahedron]", "Mn1": "6 Cl at 2.54 Å and 2 Mn at 3.05 Å [MnCl₆ octahedron]", "Mn2": "3 Cl at 2.53 Å, 3 I at 2.84 Å and 1 Mn at 3.05 Å [MnCl₃I₃ octahedron, angles 86 to 93°]", "I": "2 Mn at 2.84 Å (180° apart) and 4 Cs (2 at 3.89 and 2 at 4.08 Å)", "Cl": "2 Mn at 2.53 and 2.54 Å (74° apart) and 4 Cs (1 at 3.81, 2 at 3.90 and 1 at 4.08 Å)"}, "lowest_mixture_of_other_formulas": [{"formula": "CsMnCl3", "space_group": "R-3m", "share_of_atoms": 0.667, "formation_energy_eV_per_atom": -1.982, "structure_is_from": "the Materials Project"}, {"formula": "CsMnI3", "space_group": "P6_3/mmc", "share_of_atoms": 0.333, "formation_energy_eV_per_atom": -1.257, "structure_is_from": "the Materials Project"}], "energy_above_that_mixture_meV_per_atom": 53}, "notes_on_the_results": {"notes": ["Through its 6 Cl, Mn1 shares faces with 2 Mn. Through its 3 I and 3 Cl, Mn2 shares a face with 1 Mn, and corners with 3 Mn (Mn–I–Mn 180°). That count leaves out Cs.", "Occupations of the d shells' natural orbitals, out of 1 for each spin, with U = 1.7 eV on Mn: Mn1, majority 1.00 × 4, 0.99 and minority 0.10 × 2, 0.03 × 3; Mn2, majority 1.00 × 3, 0.99 × 2 and minority 0.11 × 2, 0.03 × 3.", "Its band edges weren't searched for again with spin–orbit coupling, so its gap with that may be too wide."]}, "run_times": {"relaxation_and_ground_state": ["The learned potential PET-OMat, first guess at the structure, which DFT may not use (15 atoms): 11 s on 4 vCPUs (AMD EPYC).", "r²SCAN+U+rVV10 single point, 11 runs (spin-polarised): from 9 s (15 atoms, 16 k-points, light settings) to 40 s (30 atoms, 16 k-points, light settings) on 4 vCPUs, summing to 4.2 min.", "r²SCAN+U+rVV10 single point, 3 runs (30 atoms, spin-polarised, light settings): from 11 s (8 k-points) to 21 s (16 k-points) on 16 vCPUs (Intel Xeon), summing to 48 s.", "r²SCAN+U+rVV10 relaxation (15 atoms, 25 k-points, spin-polarised, 6 steps): 40 s on 4 vCPUs (Intel Xeon 6975P-C).", "r²SCAN+U+rVV10 relaxation (30 atoms, 16 k-points, spin-polarised, 5 steps): 5 s on one H100 GPU.", "r²SCAN+U+rVV10 single point with band energies (30 atoms, 49 k-points, bands at 20 k-points, spin-polarised): 52 s on 16 vCPUs (Intel Xeon).", "r²SCAN+U+rVV10 single point with band energies, 2 runs (30 atoms, spin-polarised): 60 s (16 k-points, bands at 7 k-points) and 1.8 min (49 k-points, bands at 8 k-points) on 4 vCPUs (Intel Xeon 6975P-C).", "r²SCAN+U+rVV10+SOC single point with band energies (30 atoms, 16 k-points, bands at 7 k-points): 5 s on one H100 GPU.", "Together these used 58 vCPU-minutes and 10 s of an H100."]}}